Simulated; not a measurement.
{"formula": "Ag2Zn(CO3)2", "space_group": "R-3", "property": "dielectric response", "method": {"name": "r²SCAN perturbation theory, at 0 K", "program": "dft", "known_error": "In our tests against measurements, in r²SCAN, electronic permittivities under 5, in transition metals' compounds, were typically 10% off (4 crystals), and static ones under 20 were 4% off (85, mostly measured at room temperature)."}, "notes": ["The indices and the reflectance, at normal incidence, hold well below the gap and above the vibrations, and the polarisability is by Clausius and Mossotti's relation. A single permittivity is a mean over directions, and the single index and the reflectance follow from the mean electronic permittivity. The principal indices are listed lowest first, and the birefringence is their spread.", "Tensors have x along a and y in the plane of a and b, and a Born tensor is that of the atom at its site's listed position, with a row for each direction of the field.", "The listed frequencies are harmonic, at Γ and transverse, with each degenerate set given once. Stability away from Γ wasn't calculated.", "The remaining notes are on the crystal's structure and ground state.", "r²SCAN puts Cu's and Ag's filled d levels too high, so such a compound's gap is typically 0.8 to 1.5 eV too narrow, and can close."], "values": {"static_permittivity": 11.0, "electronic_permittivity": 3.62, "ionic_permittivity": 7.4, "refractive_index": 1.9, "principal_refractive_indices": [1.734, 1.981, 1.981], "birefringence": 0.247, "reflectance_below_the_gap": 0.097, "electronic_polarisability_Å3_per_formula_unit": 13.6, "static_permittivity_tensor": [[10.8, 0, 0], [0, 10.8, 0], [0, 0, 11.5]], "electronic_permittivity_tensor": [[3.93, 0, 0], [0, 3.93, 0], [0, 0, 3.01]], "born_charges_e": [{"site": "Ag", "mean": 1.38, "tensor": [[1.41, 0.05, 0], [-0.05, 1.41, 0], [0, 0, 1.31]]}, {"site": "Zn", "mean": 2.65, "tensor": [[2.65, -0.16, 0], [0.16, 2.65, 0], [0, 0, 2.64]]}, {"site": "C", "mean": 2.47, "tensor": [[3.64, 0.07, 0], [-0.07, 3.64, 0], [0, 0, 0.13]]}, {"site": "O", "mean": -1.72, "tensor": [[-1.39, 0.48, -0.14], [0.51, -2.86, 0.04], [-0.13, -0.07, -0.92]]}], "infrared_active_frequencies_cm-1": [98, 110, 170, 189, 263, 287, 699, 830, 1089, 1375], "permittivity_that_each_adds": [2.39, 0.33, 3.0, 0.19, 0.69, 0.23, 0.0, 0.02, 0.0, 0.54], "other_optical_frequencies_cm-1": [69, 79, 130, 193, 234, 343, 695, 845, 1093, 1358], "highest_polar_longitudinal_frequency_cm-1": 1514}, "structure": {"cell": {"a": 4.954, "c": 17.21}, "sites": [["Ag", "6c", 0, 0, 0.1937], ["Zn", "3a", 0, 0, 0], ["C", "6c", 0, 0, 0.4036], ["O", "18f", 0.0585, 0.2842, 0.5949]], "relaxed_in": "r²SCAN", "starting_structure": "a calculated one, made by putting other elements into a structure from the Materials Project or the Crystallography Open Database and relaxing it with the learned potential PET-OMat"}, "ground_state": {"method": "r²SCAN", "program": "dft", "energy_above_hull_meV_per_atom": 35, "magnetic_order": "none"}, "notes_on_the_results": {"notes": ["Of the 7.40 that the ions add to the mean permittivity, 3.00 comes from the vibration at 170 cm⁻¹ (kinetic energy 63% O and 30% Zn), 2.39 from that at 98 cm⁻¹ (59% O, 30% Ag and 10% C) and 0.69 from that at 263 cm⁻¹ (80% O and 14% Zn). The polar vibrations' mean frequency, weighted by what each adds and taken over inverse squares, is 136 cm⁻¹.", "The lowest optical vibration's kinetic energy is 96% Ag, and the highest one's 74% C and 25% O.", "The structure's symmetry forbids piezoelectricity."]}, "run_times": {"this_property": ["r²SCAN DFPT Γ-point phonons, permittivity and Born charges with their ground state (11 atoms, 196 k-points, further k-points of its own for the field's response): 1.7 min on 4 vCPUs (Intel Xeon 6975P-C)."]}}